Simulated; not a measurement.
{"formula": "C8H8N2O2", "space_group": "P-1", "property": "relaxed structure and formation energy", "method": {"name": "r²SCAN+rVV10", "program": "dft", "known_error": "On molecular and organic crystals with hydrogen in our tests, none with a Hubbard U, it put 14 formation energies 0.1 eV per atom below their measured enthalpies, and made volumes 5% too small, on average. Its competing phases and elements may have used any of our builds. Put on one zero, their energies agreed within 0.13 meV per atom in nine of ten, but about one magnetic run in fifty ended in another state."}, "notes": ["A learned potential took the relaxation's first steps, and DFT finished it. No distortion of lower symmetry was looked for, except any that an order of spins or orbitals brings, so the crystal may be unstable against one.", "The hull is built from a list of measured and predicted phases of these elements, in the same method. Most of those were relaxed by a learned potential and then loosely by DFT, which in a few left the potential's cell as it was.", "The formation energy leaves out zero-point energy, which matters with so much hydrogen.", "The cohesive energy is relative to free atoms, and not to free molecules.", "An organic compound can lie far above the hull and still keep, since its bonds change only over high barriers.", "The groups are judged by their atoms' distances, and leave out bonds to metals.", "A label such as C1 counts that element's sites, in the structure's order.", "The formation energy is relative to graphite, H₂ molecules, O₂ molecules and N₂ molecules.", "Our list of phases has no other structure of this formula, so none was compared.", "In a crystal of molecules, the gap in r²SCAN+rVV10 was typically 35 to 45% narrower than by G₀W₀ in our tests."], "structure": {"cell": {"a": 5.677, "b": 8.127, "c": 8.826, "alpha": 117.16, "beta": 105.72, "gamma": 88.99}, "sites": [["C", "2i", 0.0307, 0.2037, 0.4658], ["C", "2i", 0.0796, 0.5467, 0.2922], ["C", "2i", 0.1322, 0.6682, 0.4722], ["C", "2i", 0.1361, 0.4463, 0.8254], ["C", "2i", 0.2467, 0.1942, 0.5811], ["C", "2i", 0.2961, 0.3179, 0.7622], ["C", "2i", 0.313, 0.8543, 0.7878], ["C", "2i", 0.3491, 0.6866, 0.6235], ["H", "2i", 0.1764, 0.5414, 0.9665], ["H", "2i", 0.2031, 0.4464, 0.2417], ["H", "2i", 0.3097, 0.8229, 0.8949], ["H", "2i", 0.3511, 0.5605, 0.6387], ["H", "2i", 0.3714, 0.0949, 0.5333], ["H", "2i", 0.4508, 0.9734, 0.8401], ["H", "2i", 0.4623, 0.3108, 0.8536], ["H", "2i", 0.4764, 0.2895, 0.3976], ["O", "2i", 0.1206, 0.1401, 0.984], ["O", "2i", 0.2213, 0.9126, 0.2294], ["N", "2i", 0.0152, 0.9493, 0.1705], ["N", "2i", 0.0692, 0.9015, 0.72]], "relaxed_in": "r²SCAN+rVV10", "before_relaxation": {"source": "a measured one from the Crystallography Open Database", "space_group": "P-1", "cell": {"a": 5.791, "b": 8.246, "c": 8.922, "alpha": 116.82, "beta": 104.59, "gamma": 91.6}, "sites": [["C", "2i", 0.0325, 0.2021, 0.4638], ["C", "2i", 0.075, 0.5499, 0.2939], ["C", "2i", 0.1276, 0.6705, 0.4729], ["C", "2i", 0.1385, 0.4425, 0.8211], ["C", "2i", 0.2462, 0.1919, 0.5758], ["C", "2i", 0.2961, 0.3146, 0.7562], ["C", "2i", 0.3099, 0.8564, 0.7854], ["C", "2i", 0.3421, 0.6872, 0.6213], ["H", "2i", 0.1819, 0.5354, 0.961], ["H", "2i", 0.1918, 0.452, 0.2424], ["H", "2i", 0.3134, 0.8371, 0.8989], ["H", "2i", 0.3436, 0.5621, 0.6343], ["H", "2i", 0.3656, 0.0954, 0.527], ["H", "2i", 0.4406, 0.9817, 0.8418], ["H", "2i", 0.4588, 0.3107, 0.8457], ["H", "2i", 0.4858, 0.2969, 0.4027], ["O", "2i", 0.1192, 0.1397, 0.9824], ["O", "2i", 0.2181, 0.9132, 0.2265], ["N", "2i", 0.015, 0.9497, 0.1699], ["N", "2i", 0.0673, 0.9015, 0.7209]]}}, "values": {"formation_energy_eV_per_atom": -0.063, "energy_above_hull_meV_per_atom": 374, "cohesive_energy_eV_per_atom": 4.85, "band_gap_eV": 3.08, "gap_is_direct": true, "least_direct_gap_eV": 3.08, "density_g_per_cm3": 1.58, "volume_Å3_per_atom": 8.65, "magnetic_order": "none", "covalent_groups_of_non_metals_per_formula_unit": {"C8H8N2O2": 1}, "dimensions_of_bonding": 0, "is_polar": false, "nearest_neighbours_Å": {"C–H": 1.08, "O–N": 1.24, "N–N": 1.34, "C–C": 1.38}, "neighbours": {"C1": "2 C at 1.39 and 1.40 Å and 1 N at 1.41 Å", "C2, C4, C5 and C6": "1 H at 1.08 Å and 2 C at 1.38 to 1.39 Å (C–C–C 117 to 121°)", "C3": "3 C (1 at 1.38, 1 at 1.40 and 1 at 1.50 Å)", "C7": "2 H at 1.09 Å (109° apart), 1 N at 1.47 Å and 1 C at 1.53 Å (N–C–C 104°)", "C8": "2 H at 1.09 Å (108° apart) and 2 C at 1.50 and 1.53 Å (C–C–C 105°)", "H1, H2, H3, H4, H5, H6, H7 and H8": "1 C at 1.08 to 1.09 Å", "O1 and O2": "1 N at 1.24 Å", "N1": "2 O at 1.24 Å and 1 N at 1.34 Å", "N2": "1 N at 1.34 Å and 2 C at 1.41 and 1.47 Å"}, "lowest_mixture_of_other_formulas": [{"formula": "C", "share_of_atoms": 0.375}, {"formula": "NH3·H2O", "space_group": "Pbca", "share_of_atoms": 0.35, "formation_energy_eV_per_atom": -0.675}, {"formula": "NH4CH2O2N", "space_group": "Ibam", "share_of_atoms": 0.275, "formation_energy_eV_per_atom": -0.731, "structure_is_from": "the Materials Project"}], "energy_above_that_mixture_meV_per_atom": 374}, "measured": ["Measured at 90 K: a = 5.791 Å, b = 8.246 Å, c = 8.922 Å, α = 116.82°, β = 104.59° and γ = 91.60° (Zarychta et al., Acta Crystallographica B, 2011; COD 2104966). The relaxed volume is 4.7% smaller. In the measured cell, the relaxed fractional coordinates put every atom but H within 0.05 Å of its measured place, and every H within 0.11 Å. A measured place of H is often rough, above all where it was found with X-rays, which hardly see H and put it too near the atom that it is bonded to.", "Measured: volume 9.40 Å³/atom (293 K, diffraction).", "Measured: volume 9.19 Å³/atom (293 K, diffraction)."], "notes_on_the_results": {"notes": ["The strongest bonds, judged by their lengths, form separate C₈H₈O₂N₂ groups, and the shortest contact between those is H–H at 2.10 Å. Between atoms other than H it is O–O at 2.84 Å.", "No moments survive from a start with parallel spins.", "The band gap is direct, at the zone-boundary point k = (0.5, 0, 0). The valence bands are as high at a point near k = (0.45, 0.4, −0.23), to within 0.01 eV. Here k is in the reciprocal axes of the conventional cell."]}, "run_times": {"relaxation_and_ground_state": ["The learned potential PET-MAD, first guess at the structure, which DFT may not use (40 atoms): 27 s on 4 vCPUs (Intel Xeon).", "r²SCAN+rVV10 single point (40 atoms, 36 k-points, spin-polarised): 9 s on 16 vCPUs (Intel Xeon).", "r²SCAN+rVV10 relaxation, 3 runs (40 atoms): from 9 s (36 k-points, 2 steps) to 27 s (36 k-points, 15 steps) on 16 vCPUs (Intel Xeon), summing to 59 s.", "r²SCAN+rVV10 single point with band energies, 2 runs (40 atoms, 36 k-points): 10 s (bands at 141 k-points) and 15 s (bands at 37 k-points) on 16 vCPUs (Intel Xeon).", "Together these used 27 vCPU-minutes."]}}